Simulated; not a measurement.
{"formula": "NiCoCrO4", "space_group": "P4_122", "property": "magnetic ground state among collinear orders", "method": {"name": "r²SCAN+U (U = 2.4 eV on Ni, 2.3 eV on Co and 1 eV on Cr)", "program": "dft", "known_error": "On oxides and halides with a U in our tests, it told rightly whether a magnet has a net moment or is an antiferromagnet in 158 of 184, missed measured ordered moments by 0.3 μB on average, and gave an order to 10 of 11 that really have none. Its competing phases and elements may have used any of our builds. Put on one zero, their energies agreed within 0.13 meV per atom in nine of ten, but about one magnetic run in fifty ended in another state."}, "notes": ["The moments are spins alone, and a site's is that within a sphere whose radius is about 0.4 of its atom's shortest bond.", "A label such as O1 counts that element's sites, in the structure's order.", "In our tests on oxides, the gap in r²SCAN with a U missed measured ones by 0.5 eV on average, and was about as often too wide as too narrow."], "caution": "Some of these results are doubtful; see the notes after them.", "structure": {"cell": {"a": 5.816, "c": 8.346}, "sites": [["Ni", "4a", 0, 0.251, 0], ["Co", "4c", 0.2453, 0.2453, 0.375], ["Cr", "4b", 0.5, 0.249, 0], ["O", "8d", 0.0134, 0.2574, 0.7544], ["O", "8d", 0.2591, 0.4886, 0.9872]], "relaxed_in": "r²SCAN+U (U = 2.4 eV on Ni, 2.3 eV on Co and 1 eV on Cr)", "starting_structure": "a calculated one from the Open Quantum Materials Database"}, "values": {"magnetic_order": "ferrimagnetic", "kind_of_order_is_decided_in_this_method": true, "net_moment_μB_per_formula_unit": 1.0, "magnetisation_T": 0.17, "site_moments_μB": {"Ni": 1.61, "Co": -2.77, "Cr": 2.34, "O1": -0.11, "O2": -0.08}, "list_of_orders": [{"order": "the ground state's order (spins opposed in none of the Cr–Ni pairs at 2.93 Å, all of the Co–Cr pairs at 3.42 Å and none of the Co–Co pairs at 3.57 Å)", "energy_meV_per_magnetic_atom": -54}, {"order": "spins opposed in none of the Cr–Ni pairs at 2.93 Å, half of the Co–Cr pairs at 3.42 Å and all of the Co–Co pairs at 3.57 Å", "energy_meV_per_magnetic_atom": -29}, {"order": "spins opposed in none of the Cr–Ni pairs at 2.93 Å, half of the Co–Cr pairs at 3.42 Å and half of the Co–Co pairs at 3.57 Å", "energy_meV_per_magnetic_atom": -28}, {"order": "parallel spins", "energy_meV_per_magnetic_atom": 0}, {"order": "Co and Cr opposed to Ni (spins opposed in all of the Cr–Ni pairs at 2.93 Å, none of the Co–Cr pairs at 3.42 Å and none of the Co–Co pairs at 3.57 Å)", "energy_meV_per_magnetic_atom": 37}, {"order": "Cr opposed to Ni and Co (spins opposed in all of the Cr–Ni pairs at 2.93 Å, all of the Co–Cr pairs at 3.42 Å and none of the Co–Co pairs at 3.57 Å)", "energy_meV_per_magnetic_atom": 49}]}, "ground_state": {"method": "r²SCAN+U", "program": "dft", "energy_above_hull_meV_per_atom": 22}, "notes_on_the_results": {"notes": ["By their coarse meshes of k-points, the list's energies can be several meV off.", "Spins are parallel out to 2.94 Å, and opposed in all of the Co–Ni pairs at 3.38 Å and in all of the Co–Cr pairs at 3.40 Å.", "This is the lowest state found from 62 collinear starts. The list's distances and energies, per Ni or Co or Cr atom, are from rougher runs with fewer k-points, on the structure relaxed from parallel spins. With the two compared states relaxed and with the full k-points, this state lies 72 meV per Ni or Co or Cr atom below parallel spins. The list leaves out further states, from −14.6 up.", "The electrons with a U may settle in several states, and this is the lowest that a search found in this cell."]}}